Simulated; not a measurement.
{"series": "XPS lines: Interstitial N at the interface, for amorphous HfO₂ between electrodes, by the electrode", "what_changes": "the electrode. The atom with the hole differs too, as each member says", "about": "These values are gathered from the members' own records, and the series may have further members that aren't given here. A pair of members is compared in the methods that have both. The methods disagree on it if two put it in opposite orders, each by more than any stated margin, and it's otherwise too close to tell if one is within that margin. Signs are counted likewise. A percentage is null where the mean size is within the margin. Agreement between methods doesn't show that they're right.", "quantities": [{"quantity": "the change that the defect makes in an atom's Hf 4f binding energy, in eV", "methods_and_checks": ["XPS binding energies by ΔSCF in VASP 6.6.1, with plane waves to 420 eV and PAW potentials, in the meta-GGA r²SCAN, the meta-GGA LAK and the GGA PBEsol, each self-consistent. A binding energy is the total energy with one core electron taken from one atom, less the ground state's, with the atoms held. The valence electrons relax about the hole. The hole is spherical and has no spin, and the other core electrons are frozen, so there are no multiplets, spin–orbit splittings, satellites or widths. The structures were relaxed beforehand in our DFT code's r²SCAN. The runs have the one k-point (¼, ¼, 0), 0.2 eV of Gaussian smearing and no spin. The electron goes to the Fermi level, so the cell stays neutral. The hole's periodic images are removed by this study's own model of a Gaussian charge between grounded plates, with the oxide's calculated optical permittivity. The metal's electrons screen the hole, partly on its own atom, whose gain is counted in the bands within about 1 eV of the Fermi level. Holes are made only in the metal and within about 5.5 Å of it, since in so small a cell a further one and its images can pull the oxide's conduction band down to the Fermi level. The defect has the lowest form that a search found near its site, from starts that were built by rule or proposed by learned potentials. It's named as it was built, and its bonds show what it became. Only a few of the added and near atoms have a hole. Most near ones were picked for a bond to an added atom or for the largest change of their potential in our DFT code, so they aren't typical. The Fermi level sets its charge. Its own images are removed by that model too, with the static permittivity and a charge that is fitted to the far atoms' levels. Each binding energy is calculated as a difference from the same line in a gas. A shift uses no measured value. Against measurements, this study's HSE06 values (r²SCAN's at metals) were off on average by 0.32 eV (28.4%) in 55 shifts of atoms at interfaces or defects (with the right sign in 50 of the 51 of 0.3 eV or more), 0.33 eV (12.1%) in 16 shifts between layers (with the right sign in 16 of the 16 of 0.3 eV or more) and 0.42 eV (42% of a typical shift of 1 eV) in 38 lines counted from another element's or from a metal's Fermi level. Our marks are 25% with nine right signs in ten for each of the first two groups, and 0.5 eV for the third. By those, the first misses. Without GeO₂'s values, whose miss led us to change Ge's PAW file, the first group was 0.29 eV (26.6%) off, and the first misses. 49 more measured values have no calculated one. A measured peak's assignment to a bonding is itself often inferred, and some were measured on another shell, as Ga's and Ge's 3d. As a test of the frozen core, HSE06's shifts between gas molecules were set against all-electron ΔSCF in PySCF: Hf 4f was, on average over 3 shifts, 0.29 eV (21%) too large. Each value is one atom's, in one small model, and atoms of one bonding differ by a few tenths of an eV in a glass. The core is frozen but for the hole."], "members": [{"member": "Pt(111): interstitial N, 0.9 Å outside the electrode's outer plane at interface 1: Hf79, bonded to the added N, with bonds to six O and one N", "r²SCAN": -0.29, "LAK": -0.28, "PBEsol": -0.27}, {"member": "TiN(001): interstitial N, 2.2 Å into the amorphous HfO₂ from the electrode's outer plane at interface 1: Hf229, bonded to the added N, with bonds to five O and two N", "note": "With the defect, the added N290 has taken the site of O186, which has moved by 3.2 Å; 20 bonds beyond the defect's own atoms have formed or broken, so the changes include a rearrangement of the stack. In r²SCAN, LAK and PBEsol the hole on Hf229 in the clean stack takes much of an electron from the metal, so its line is a well-screened state's, up to about 1 eV under the poorly screened one.", "r²SCAN": 0.06, "LAK": 0.09, "PBEsol": 0.0}], "agreement": {"margin": 0.1, "all methods": {"on_each_member's_sign": {"agree": 1, "disagree": 0, "too_close_to_tell": 1}, "on_each_pair's_order": {"agree": 1, "disagree": 0}}, "LAK against r²SCAN": {"on_each_member's_sign": {"agree": 1, "disagree": 0, "too_close_to_tell": 1}, "on_each_pair's_order": {"agree": 1, "disagree": 0}, "mean_difference": 0.02, "mean_absolute_difference_as_percent_of_the_mean_size": 11.4, "mean_absolute_difference_in_changes_between_members_as_percent_of_their_mean_size": 5.7}, "PBEsol against r²SCAN": {"on_each_member's_sign": {"agree": 1, "disagree": 0, "too_close_to_tell": 1}, "on_each_pair's_order": {"agree": 1, "disagree": 0}, "mean_difference": -0.02, "mean_absolute_difference_as_percent_of_the_mean_size": 22.9, "mean_absolute_difference_in_changes_between_members_as_percent_of_their_mean_size": 22.9}}}, {"quantity": "the added atom's N 1s binding energy from the Fermi level, in eV", "methods_and_checks": ["XPS binding energies by ΔSCF in VASP 6.6.1, with plane waves to 420 eV and PAW potentials, in the meta-GGA r²SCAN, the meta-GGA LAK and the GGA PBEsol, each self-consistent. A binding energy is the total energy with one core electron taken from one atom, less the ground state's, with the atoms held. The valence electrons relax about the hole. The hole is spherical and has no spin, and the other core electrons are frozen, so there are no multiplets, spin–orbit splittings, satellites or widths. The structures were relaxed beforehand in our DFT code's r²SCAN. The runs have the one k-point (¼, ¼, 0), 0.2 eV of Gaussian smearing and no spin. The electron goes to the Fermi level, so the cell stays neutral. The hole's periodic images are removed by this study's own model of a Gaussian charge between grounded plates, with the oxide's calculated optical permittivity. The metal's electrons screen the hole, partly on its own atom, whose gain is counted in the bands within about 1 eV of the Fermi level. Holes are made only in the metal and within about 5.5 Å of it, since in so small a cell a further one and its images can pull the oxide's conduction band down to the Fermi level. The defect has the lowest form that a search found near its site, from starts that were built by rule or proposed by learned potentials. It's named as it was built, and its bonds show what it became. Only a few of the added and near atoms have a hole. Most near ones were picked for a bond to an added atom or for the largest change of their potential in our DFT code, so they aren't typical. The Fermi level sets its charge. Its own images are removed by that model too, with the static permittivity and a charge that is fitted to the far atoms' levels. Each binding energy is calculated as a difference from the same line in a gas, and put on an absolute scale by the measured N 1s at 405.56 eV in NH₃ (as given in Huang, J. Chem. Theory Comput., 20, 7990, 2024). A shift uses no measured value. Against measurements, this study's HSE06 values (r²SCAN's at metals) were off on average by 0.32 eV (28.4%) in 55 shifts of atoms at interfaces or defects (with the right sign in 50 of the 51 of 0.3 eV or more), 0.33 eV (12.1%) in 16 shifts between layers (with the right sign in 16 of the 16 of 0.3 eV or more) and 0.42 eV (42% of a typical shift of 1 eV) in 38 lines counted from another element's or from a metal's Fermi level. Our marks are 25% with nine right signs in ten for each of the first two groups, and 0.5 eV for the third. By those, the first misses. Without GeO₂'s values, whose miss led us to change Ge's PAW file, the first group was 0.29 eV (26.6%) off, and the first misses. 49 more measured values have no calculated one. A measured peak's assignment to a bonding is itself often inferred, and some were measured on another shell, as Ga's and Ge's 3d. As a test of the frozen core, HSE06's shifts between gas molecules were set against all-electron ΔSCF in PySCF: N 1s was, on average over 5 shifts, 0.07 eV (2%) off. Each value is one atom's, in one small model, and atoms of one bonding differ by a few tenths of an eV in a glass. The core is frozen but for the hole."], "members": [{"member": "Pt(111): interstitial N, 0.9 Å outside the electrode's outer plane at interface 1: N214, added, with bonds to three Pt and one Hf", "r²SCAN": 397.3, "LAK": 397.12, "PBEsol": 397.68}, {"member": "TaN(001) with 4.8 more O per nm²: interstitial N, 1.6 Å into the amorphous HfO₂ from the electrode's outer plane at interface 1: N314, added, with bonds to two Ta and one Hf", "note": "With the defect, 6 bonds beyond the defect's own atoms have formed or broken, so the changes include a rearrangement of the stack.", "r²SCAN": 396.0, "LAK": 395.97, "PBEsol": 396.24}, {"member": "TiN(001) with 5.2 more O per nm²: interstitial N, 1.2 Å outside the electrode's outer plane at interface 1: N302, added, with bonds to two Ti, one Hf and one N", "note": "With the defect, 10 bonds beyond the defect's own atoms have formed or broken, so the changes include a rearrangement of the stack.", "r²SCAN": 397.39, "LAK": 397.32, "PBEsol": 397.6}, {"member": "TiN(001): interstitial N, 2.2 Å into the amorphous HfO₂ from the electrode's outer plane at interface 1: N290, added, with bonds to three Hf and one Ti", "note": "With the defect, the added N290 has taken the site of O186, which has moved by 3.2 Å; 20 bonds beyond the defect's own atoms have formed or broken, so the changes include a rearrangement of the stack.", "r²SCAN": 396.4, "LAK": 396.34, "PBEsol": 396.58}, {"member": "Ti₃AlC(001): interstitial N, 0.3 Å outside the electrode's outer plane at interface 1: N286, added, with bonds to three Ti, two Al and one Hf", "r²SCAN": 397.17, "LAK": 397.04, "PBEsol": 397.42}], "agreement": {"margin": 0.1, "all methods": {"on_each_member's_sign": {"agree": 5, "disagree": 0}, "on_each_pair's_order": {"agree": 8, "disagree": 0, "too_close_to_tell": 2}}, "LAK against r²SCAN": {"on_each_member's_sign": {"agree": 5, "disagree": 0}, "on_each_pair's_order": {"agree": 8, "disagree": 0, "too_close_to_tell": 2}, "mean_difference": -0.094, "mean_absolute_difference_as_percent_of_the_mean_size": 0.0, "mean_absolute_difference_in_changes_between_members_as_percent_of_their_mean_size": 10.1}, "PBEsol against r²SCAN": {"on_each_member's_sign": {"agree": 5, "disagree": 0}, "on_each_pair's_order": {"agree": 9, "disagree": 0, "too_close_to_tell": 1}, "mean_difference": 0.252, "mean_absolute_difference_as_percent_of_the_mean_size": 0.1, "mean_absolute_difference_in_changes_between_members_as_percent_of_their_mean_size": 12.0}}}, {"quantity": "the change that the defect makes in an atom's O 1s binding energy, in eV", "methods_and_checks": ["XPS binding energies by ΔSCF in VASP 6.6.1, with plane waves to 420 eV and PAW potentials, in the meta-GGA r²SCAN, the meta-GGA LAK and the GGA PBEsol, each self-consistent. A binding energy is the total energy with one core electron taken from one atom, less the ground state's, with the atoms held. The valence electrons relax about the hole. The hole is spherical and has no spin, and the other core electrons are frozen, so there are no multiplets, spin–orbit splittings, satellites or widths. The structures were relaxed beforehand in our DFT code's r²SCAN. The runs have the one k-point (¼, ¼, 0), 0.2 eV of Gaussian smearing and no spin. The electron goes to the Fermi level, so the cell stays neutral. The hole's periodic images are removed by this study's own model of a Gaussian charge between grounded plates, with the oxide's calculated optical permittivity. The metal's electrons screen the hole, partly on its own atom, whose gain is counted in the bands within about 1 eV of the Fermi level. Holes are made only in the metal and within about 5.5 Å of it, since in so small a cell a further one and its images can pull the oxide's conduction band down to the Fermi level. The defect has the lowest form that a search found near its site, from starts that were built by rule or proposed by learned potentials. It's named as it was built, and its bonds show what it became. Only a few of the added and near atoms have a hole. Most near ones were picked for a bond to an added atom or for the largest change of their potential in our DFT code, so they aren't typical. The Fermi level sets its charge. Its own images are removed by that model too, with the static permittivity and a charge that is fitted to the far atoms' levels. Each binding energy is calculated as a difference from the same line in a gas, and put on an absolute scale by the measured O 1s at 539.9 eV in H₂O (as given in Huang, J. Chem. Theory Comput., 20, 7990, 2024). A shift uses no measured value. Against measurements, this study's HSE06 values (r²SCAN's at metals) were off on average by 0.32 eV (28.4%) in 55 shifts of atoms at interfaces or defects (with the right sign in 50 of the 51 of 0.3 eV or more), 0.33 eV (12.1%) in 16 shifts between layers (with the right sign in 16 of the 16 of 0.3 eV or more) and 0.42 eV (42% of a typical shift of 1 eV) in 38 lines counted from another element's or from a metal's Fermi level. Our marks are 25% with nine right signs in ten for each of the first two groups, and 0.5 eV for the third. By those, the first misses. Without GeO₂'s values, whose miss led us to change Ge's PAW file, the first group was 0.29 eV (26.6%) off, and the first misses. 49 more measured values have no calculated one. A measured peak's assignment to a bonding is itself often inferred, and some were measured on another shell, as Ga's and Ge's 3d. Of the shifts in the first two groups, O's 12 were 0.50 eV (32.1%) off. As a test of the frozen core, HSE06's shifts between gas molecules were set against all-electron ΔSCF in PySCF: O 1s was, on average over 15 shifts, 0.02 eV (1%) off. Each value is one atom's, in one small model, and atoms of one bonding differ by a few tenths of an eV in a glass. The core is frozen but for the hole."], "members": [{"member": "Pt(111): interstitial N, 0.9 Å outside the electrode's outer plane at interface 1: O127, 2.8 Å from the defect's centre, with bonds to three Hf", "r²SCAN": -0.03, "LAK": -0.02, "PBEsol": -0.03}, {"member": "TiN(001): interstitial N, 2.2 Å into the amorphous HfO₂ from the electrode's outer plane at interface 1: O182, 3.1 Å from the defect's centre, with bonds to three Hf", "note": "With the defect, the added N290 has taken the site of O186, which has moved by 3.2 Å; 20 bonds beyond the defect's own atoms have formed or broken, so the changes include a rearrangement of the stack.", "r²SCAN": -1.18, "LAK": -1.2, "PBEsol": -1.08}, {"member": "Ti₃AlC(001): interstitial N, 0.3 Å outside the electrode's outer plane at interface 1: O254, 2.8 Å from the defect's centre, with bonds to three Hf and one Ti", "r²SCAN": -0.22, "LAK": -0.21, "PBEsol": -0.23}], "agreement": {"margin": 0.1, "all methods": {"on_each_member's_sign": {"agree": 2, "disagree": 0, "too_close_to_tell": 1}, "on_each_pair's_order": {"agree": 3, "disagree": 0}}, "LAK against r²SCAN": {"on_each_member's_sign": {"agree": 2, "disagree": 0, "too_close_to_tell": 1}, "on_each_pair's_order": {"agree": 3, "disagree": 0}, "mean_difference": 0.0, "mean_absolute_difference_as_percent_of_the_mean_size": 2.8, "mean_absolute_difference_in_changes_between_members_as_percent_of_their_mean_size": 2.6}, "PBEsol against r²SCAN": {"on_each_member's_sign": {"agree": 2, "disagree": 0, "too_close_to_tell": 1}, "on_each_pair's_order": {"agree": 3, "disagree": 0}, "mean_difference": 0.03, "mean_absolute_difference_as_percent_of_the_mean_size": 7.7, "mean_absolute_difference_in_changes_between_members_as_percent_of_their_mean_size": 9.6}}}, {"quantity": "the change that the defect makes in an atom's N 1s binding energy, in eV", "methods_and_checks": ["XPS binding energies by ΔSCF in VASP 6.6.1, with plane waves to 420 eV and PAW potentials, in the meta-GGA r²SCAN, the meta-GGA LAK and the GGA PBEsol, each self-consistent. A binding energy is the total energy with one core electron taken from one atom, less the ground state's, with the atoms held. The valence electrons relax about the hole. The hole is spherical and has no spin, and the other core electrons are frozen, so there are no multiplets, spin–orbit splittings, satellites or widths. The structures were relaxed beforehand in our DFT code's r²SCAN. The runs have the one k-point (¼, ¼, 0), 0.2 eV of Gaussian smearing and no spin. The electron goes to the Fermi level, so the cell stays neutral. The hole's periodic images are removed by this study's own model of a Gaussian charge between grounded plates, with the oxide's calculated optical permittivity. The metal's electrons screen the hole, partly on its own atom, whose gain is counted in the bands within about 1 eV of the Fermi level. Holes are made only in the metal and within about 5.5 Å of it, since in so small a cell a further one and its images can pull the oxide's conduction band down to the Fermi level. The defect has the lowest form that a search found near its site, from starts that were built by rule or proposed by learned potentials. It's named as it was built, and its bonds show what it became. Only a few of the added and near atoms have a hole. Most near ones were picked for a bond to an added atom or for the largest change of their potential in our DFT code, so they aren't typical. The Fermi level sets its charge. Its own images are removed by that model too, with the static permittivity and a charge that is fitted to the far atoms' levels. Each binding energy is calculated as a difference from the same line in a gas, and put on an absolute scale by the measured N 1s at 405.56 eV in NH₃ (as given in Huang, J. Chem. Theory Comput., 20, 7990, 2024). A shift uses no measured value. Against measurements, this study's HSE06 values (r²SCAN's at metals) were off on average by 0.32 eV (28.4%) in 55 shifts of atoms at interfaces or defects (with the right sign in 50 of the 51 of 0.3 eV or more), 0.33 eV (12.1%) in 16 shifts between layers (with the right sign in 16 of the 16 of 0.3 eV or more) and 0.42 eV (42% of a typical shift of 1 eV) in 38 lines counted from another element's or from a metal's Fermi level. Our marks are 25% with nine right signs in ten for each of the first two groups, and 0.5 eV for the third. By those, the first misses. Without GeO₂'s values, whose miss led us to change Ge's PAW file, the first group was 0.29 eV (26.6%) off, and the first misses. 49 more measured values have no calculated one. A measured peak's assignment to a bonding is itself often inferred, and some were measured on another shell, as Ga's and Ge's 3d. As a test of the frozen core, HSE06's shifts between gas molecules were set against all-electron ΔSCF in PySCF: N 1s was, on average over 5 shifts, 0.07 eV (2%) off. Each value is one atom's, in one small model, and atoms of one bonding differ by a few tenths of an eV in a glass. The core is frozen but for the hole."], "members": [{"member": "TaN(001) with 4.8 more O per nm²: interstitial N, 1.6 Å into the amorphous HfO₂ from the electrode's outer plane at interface 1: N112, 2.7 Å from the defect's centre, with bonds to four Ta", "note": "With the defect, 6 bonds beyond the defect's own atoms have formed or broken, so the changes include a rearrangement of the stack.", "r²SCAN": -1.05, "LAK": -1.07, "PBEsol": -1.03}, {"member": "TiN(001) with 5.2 more O per nm²: interstitial N, 1.2 Å outside the electrode's outer plane at interface 1: N120, bonded to the added N, with bonds to three Ti and one N", "note": "With the defect, 10 bonds beyond the defect's own atoms have formed or broken, so the changes include a rearrangement of the stack.", "r²SCAN": 1.36, "LAK": 1.36, "PBEsol": 1.32}], "agreement": {"margin": 0.1, "all methods": {"on_each_member's_sign": {"agree": 2, "disagree": 0}, "on_each_pair's_order": {"agree": 1, "disagree": 0}}, "LAK against r²SCAN": {"on_each_member's_sign": {"agree": 2, "disagree": 0}, "on_each_pair's_order": {"agree": 1, "disagree": 0}, "mean_difference": -0.01, "mean_absolute_difference_as_percent_of_the_mean_size": 0.8, "mean_absolute_difference_in_changes_between_members_as_percent_of_their_mean_size": 0.8}, "PBEsol against r²SCAN": {"on_each_member's_sign": {"agree": 2, "disagree": 0}, "on_each_pair's_order": {"agree": 1, "disagree": 0}, "mean_difference": -0.01, "mean_absolute_difference_as_percent_of_the_mean_size": 2.5, "mean_absolute_difference_in_changes_between_members_as_percent_of_their_mean_size": 2.5}}}, {"quantity": "the change that the defect makes in an atom's Ti 2p binding energy, in eV", "methods_and_checks": ["XPS binding energies by ΔSCF in VASP 6.6.1, with plane waves to 420 eV and PAW potentials, in the meta-GGA r²SCAN, the meta-GGA LAK and the GGA PBEsol, each self-consistent. A binding energy is the total energy with one core electron taken from one atom, less the ground state's, with the atoms held. The valence electrons relax about the hole. The hole is spherical and has no spin, and the other core electrons are frozen, so there are no multiplets, spin–orbit splittings, satellites or widths. The structures were relaxed beforehand in our DFT code's r²SCAN. The runs have the one k-point (¼, ¼, 0), 0.2 eV of Gaussian smearing and no spin. The electron goes to the Fermi level, so the cell stays neutral. The hole's periodic images are removed by this study's own model of a Gaussian charge between grounded plates, with the oxide's calculated optical permittivity. The metal's electrons screen the hole, partly on its own atom, whose gain is counted in the bands within about 1 eV of the Fermi level. Holes are made only in the metal and within about 5.5 Å of it, since in so small a cell a further one and its images can pull the oxide's conduction band down to the Fermi level. The defect has the lowest form that a search found near its site, from starts that were built by rule or proposed by learned potentials. It's named as it was built, and its bonds show what it became. Only a few of the added and near atoms have a hole. Most near ones were picked for a bond to an added atom or for the largest change of their potential in our DFT code, so they aren't typical. The Fermi level sets its charge. Its own images are removed by that model too, with the static permittivity and a charge that is fitted to the far atoms' levels. Each binding energy is calculated as a difference from the same line in a gas, and put on an absolute scale by the measured Ti 2p₃/₂ at 465.4 eV in TiCl₄ (as given in Kahk, Faraday Discuss., 236, 364, 2022). A shift uses no measured value. Against measurements, this study's HSE06 values (r²SCAN's at metals) were off on average by 0.32 eV (28.4%) in 55 shifts of atoms at interfaces or defects (with the right sign in 50 of the 51 of 0.3 eV or more), 0.33 eV (12.1%) in 16 shifts between layers (with the right sign in 16 of the 16 of 0.3 eV or more) and 0.42 eV (42% of a typical shift of 1 eV) in 38 lines counted from another element's or from a metal's Fermi level. Our marks are 25% with nine right signs in ten for each of the first two groups, and 0.5 eV for the third. By those, the first misses. Without GeO₂'s values, whose miss led us to change Ge's PAW file, the first group was 0.29 eV (26.6%) off, and the first misses. 49 more measured values have no calculated one. A measured peak's assignment to a bonding is itself often inferred, and some were measured on another shell, as Ga's and Ge's 3d. As a test of the frozen core, HSE06's shifts between gas molecules were set against all-electron ΔSCF in PySCF: Ti 2p was, in one shift, 0.29 eV (7%) too large. Each value is one atom's, in one small model, and atoms of one bonding differ by a few tenths of an eV in a glass. The core is frozen but for the hole."], "members": [{"member": "TiN(001) with 5.2 more O per nm²: interstitial N, 1.2 Å outside the electrode's outer plane at interface 1: Ti128, bonded to the added N, with bonds to five N and one O", "note": "With the defect, 10 bonds beyond the defect's own atoms have formed or broken, so the changes include a rearrangement of the stack.", "r²SCAN": -0.33, "LAK": -0.32, "PBEsol": -0.33}, {"member": "TiN(001): interstitial N, 2.2 Å into the amorphous HfO₂ from the electrode's outer plane at interface 1: Ti129, bonded to the added N, with bonds to six N", "note": "With the defect, the added N290 has taken the site of O186, which has moved by 3.2 Å; 20 bonds beyond the defect's own atoms have formed or broken, so the changes include a rearrangement of the stack.", "r²SCAN": 0.25, "LAK": 0.28, "PBEsol": 0.18}, {"member": "Ti₃AlC(001): interstitial N, 0.3 Å outside the electrode's outer plane at interface 1: Ti81, bonded to the added N, with bonds to two Al, one C, one N and one O", "r²SCAN": 0.25, "LAK": 0.25, "PBEsol": 0.22}], "agreement": {"margin": 0.1, "all methods": {"on_each_member's_sign": {"agree": 3, "disagree": 0}, "on_each_pair's_order": {"agree": 2, "disagree": 0, "too_close_to_tell": 1}}, "LAK against r²SCAN": {"on_each_member's_sign": {"agree": 3, "disagree": 0}, "on_each_pair's_order": {"agree": 2, "disagree": 0, "too_close_to_tell": 1}, "mean_difference": 0.0133, "mean_absolute_difference_as_percent_of_the_mean_size": 4.8, "mean_absolute_difference_in_changes_between_members_as_percent_of_their_mean_size": 5.2}, "PBEsol against r²SCAN": {"on_each_member's_sign": {"agree": 3, "disagree": 0}, "on_each_pair's_order": {"agree": 2, "disagree": 0, "too_close_to_tell": 1}, "mean_difference": -0.0333, "mean_absolute_difference_as_percent_of_the_mean_size": 12.0, "mean_absolute_difference_in_changes_between_members_as_percent_of_their_mean_size": 12.1}}}]}